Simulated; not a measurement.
{"formula": "Li(NH3)At", "space_group": "P2_1", "property": "refractive index and optical absorption", "method": {"name": "r²SCAN with spin–orbit coupling, by independent particles, with the shift that would give HSE06's gap without the coupling, and without excitons, local fields or phonons", "program": "dft", "known_error": "In our tests it missed 15 measured gaps of compounds of Tl, Pb or Bi by 0.4 eV on average, mostly too low, and eight refractive indices were 4% too high."}, "notes": ["Each transition is smeared by 0.1 eV, which limits how well an onset is placed.", "Local fields would lower the index and the absorption most for light polarised perpendicular to its layers. In our tests on four layered semiconductors, that index less the one within the layers was 0.2 to 0.6 too high, so a large birefringence may be half the real one, and a small one many times too small or of the wrong sign.", "The onsets rest on HSE06's gap, which is too narrow in such halides, and leave out excitons, which lower a real edge and so take back part of that error. In our tests on five, that gap lay from 1.5 eV under the measured edge of absorption to 0.3 above it.", "The remaining notes are on the crystal's structure and ground state.", "Nearly all the compounds of At from which the hull is built are copies of like elements' compounds, so a missing competing phase is likelier than usual.", "Spin–orbit coupling, left out unless a result names it, is strong in At. In our r²SCAN tests it raised four astatides' formation energies by 0.2 eV per At atom, lowered KAtF₄'s by as much, and narrowed the astatides' gaps by up to 0.9 eV.", "The gap in r²SCAN+rVV10 is typically 20 to 30% too narrow, by our tests.", "With spin–orbit coupling a gap in r²SCAN+rVV10 is usually too narrow, so it needn't be nearer the real one than the gap without."], "values": {"refractive_index_at_long_wavelengths": 1.81, "electronic_permittivity": 3.29, "refractive_index_at_589_nm": 1.88, "refractive_index_at_589_nm_by_polarisation": {"along b": 1.84, "perpendicular to the ab plane": 1.88, "along a": 1.9}, "birefringence_at_long_wavelengths": 0.054, "birefringence_at_589_nm": 0.061, "abbe_number": 18, "onset_of_direct_absorption_at_1_per_μm_eV": 3.48, "onset_above_band_gap_eV": 0.06, "onset_of_direct_absorption_at_10_per_μm_eV": 4.46, "direct_absorption_at_589_nm_per_μm": 0, "efficiency_of_an_ideal_solar_cell_0.5_μm_thick_by_direct_absorption_percent": 1.4}, "structure": {"cell": {"a": 4.663, "b": 6.009, "c": 7.603, "beta": 107.68}, "sites": [["Li", "2a", 0.1721, 0, 0.345], ["N", "2a", 0.0728, 0.7693, 0.1469], ["H", "2a", 0.1113, 0.615, 0.2045], ["H", "2a", 0.146, 0.2698, 0.9336], ["H", "2a", 0.1969, 0.7784, 0.0576], ["At", "2a", 0.35, 0.7818, 0.6996]], "relaxed_in": "r²SCAN+rVV10", "starting_structure": "a guess, made by putting other elements into another crystal's structure, with its cell estimated from like compounds, by learned potentials and a fit to DFT's volumes"}, "ground_state": {"method": "r²SCAN+rVV10", "program": "dft", "energy_above_hull_meV_per_atom": 0, "magnetic_order": "none"}, "notes_on_the_results": {"notes": ["Every transition is moved up by 0.38 eV, which without the coupling would make the least direct gap 4.21 eV, as in HSE06. The coupling narrows r²SCAN's least direct gap by 0.79 eV, to 3.04 eV, which the shift makes 3.42 eV. It narrows r²SCAN's band gap by 0.79 eV, and the same change turns the 4.21 eV in HSE06 into 3.42 eV.", "Some polarisation reaches 1 per μm at 3.44 eV, and at 3.53 eV all of them do, a spread of 0.09 eV. The first polarisation lies along a and the last perpendicular to the ab plane, 89° apart.", "Up to 10 eV, the mean ε₂, smoothed by 0.1 eV, has a peak of 5.0 at 6.2 eV.", "Without the coupling, by the same functional and shift, absorption would reach 1 per μm at 4.27 eV, which is 0.06 eV above its band gap of 4.21 eV; the spread between polarisations would be 0.13 eV; the index at 589 nm would be 1.84; the Abbe number would be 23.1; a film's efficiency would be 0.0%.", "The remaining notes are on the crystal's structure and ground state.", "The crystal's structure is within 0.1 Å of space group Cmc2_1."]}, "run_times": {"this_property": ["r²SCAN single point, 2 runs (12 atoms): 9 s (54 k-points) and 32 s (200 k-points) on 4 vCPUs.", "r²SCAN single point with band energies (12 atoms, 54 k-points, bands at 100 k-points): 7 s on 16 vCPUs (AMD EPYC).", "r²SCAN single point with band energies (12 atoms, 54 k-points, bands at 5 k-points): 11 s on 4 vCPUs (AMD EPYC).", "HSE06 single point with band energies (12 atoms, 36 k-points, bands at 6 k-points): 15 s on 16 vCPUs (AMD EPYC).", "r²SCAN+SOC single point with band energies (12 atoms, 54 k-points, with a search for the band edges over many further k-points): 66 s on 16 vCPUs (AMD EPYC).", "r²SCAN+SOC single point with independent-particle optics (12 atoms, 96 k-points, 2,592-point k-mesh for the optics, 84 empty bands): 30 min on 16 vCPUs (AMD EPYC).", "r²SCAN single point with independent-particle optics (12 atoms, 96 k-points, 2,592-point k-mesh for the optics, 42 empty bands): 3.2 min on 16 vCPUs (AMD EPYC).", "r²SCAN single point with independent-particle optics (12 atoms, 72 k-points, 42 empty bands, k·p interpolation between the k-points): 15 min on 4 vCPUs (Intel Xeon).", "Together these used 10 vCPU-hours."]}}